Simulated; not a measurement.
{"formula": "Cs2BeSiS4", "space_group": "Fddd", "property": "electric field gradients and quadrupole couplings", "method": {"name": "r²SCAN+rVV10", "program": "dft", "known_error": "In our tests on 74 crystals, 83 quadrupole couplings of various elements lay typically 10% from the measured ones, and within 25% four times in five, though small ones can be far off."}, "notes": ["The gradients are for atoms at rest. Vzz is the tensor's principal value of largest size. A coupling is the size of eQVzz/h, for the isotope's tabulated quadrupole moment Q (Stone, IAEA, INDC(NDS)-0833, 2021).", "The remaining notes are on the crystal's structure and ground state.", "The gap in r²SCAN+rVV10 is typically 20 to 30% too narrow, by our tests."], "values": {"sites": {"Cs": {"Vzz_1e21_V_per_m2": 6.62, "asymmetry": 0.35, "isotope": "133Cs", "quadrupole_coupling_size_MHz": 0.549, "highest_NQR_line_MHz": 0.116}, "Be": {"Vzz_1e21_V_per_m2": -0.014, "asymmetry": 0.27, "isotope": "9Be", "quadrupole_coupling_size_MHz": 0.018, "highest_NQR_line_MHz": 0.009}, "Si": {"Vzz_1e21_V_per_m2": -0.35, "asymmetry": 0.06}, "S": {"Vzz_1e21_V_per_m2": 9.23, "asymmetry": 0.56, "Vzz_axis": "towards a neighbouring Si", "isotope": "33S", "quadrupole_coupling_size_MHz": 15.5, "highest_NQR_line_MHz": 8.14}}}, "structure": {"origin_choice": 2, "cell": {"a": 5.476, "b": 13.379, "c": 24.39}, "sites": [["Cs", "16g", 0.125, 0.125, 0.3013], ["Be", "8a", 0.125, 0.125, 0.125], ["Si", "8b", 0.125, 0.125, 0.625], ["S", "32h", 0.1236, 0.2891, 0.8277]], "relaxed_in": "r²SCAN+rVV10", "starting_structure": "a calculated one from the Alexandria database"}, "ground_state": {"method": "r²SCAN+rVV10", "program": "dft", "energy_above_hull_meV_per_atom": 8, "magnetic_order": "none"}, "notes_on_the_results": {"notes": ["By Löwdin's projections, S's p orbital along the axis of Vzz holds 1.37 electrons, and the two across it 1.64 each on average. These counts move charge from anions to cations, so they compare only between sites with like neighbours, and to about 0.03 electron. In our tests such counts followed large changes of a gradient, but not always those of about 10%.", "The remaining notes are on the crystal's structure and ground state.", "The crystal lies 8 meV per atom above another structure of this formula, one from our own calculations in space group Fddd too but with its atoms arranged differently."]}, "run_times": {"this_property": ["r²SCAN+rVV10 single point with electric field gradients (16 atoms, 80 k-points): 15 s on 4 vCPUs (AMD EPYC).", "r²SCAN+rVV10 single point (16 atoms, 80 k-points): 27 s on 4 vCPUs (AMD EPYC).", "Together these used 2.8 vCPU-minutes."]}}